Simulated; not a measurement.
{"series": "Competing phases: rutile TiO₂ with n times 2 Ga for Ti and 1 Mo for Ti, in the lowest arrangement found, stress-free", "what_changes": "the share", "about": "These values are gathered from the members' own records, and the series may have further members that aren't given here. A pair of members is compared in the methods that have both. The methods disagree on it if two put it in opposite orders, each by more than any stated margin, and it's otherwise too close to tell if one is within that margin. Signs are counted likewise. A percentage is null where the mean size is within the margin. Agreement between methods doesn't show that they're right.", "quantities": [{"quantity": "the anatase phase's energy over the rutile one's, in meV per formula unit", "methods_and_checks": [{"for": ["n = 0"], "about": "DFT in VASP at 0 K, in small ordered cells, from structures that the learned potential PET-MAD proposed. Each functional has its own relaxations, but for HSE06, which is on the r²SCAN+rVV10 structures. Of the checks against measurements that bear on such cells, r²SCAN+rVV10 passed none and missed 1, as the members' records say. Every method here puts undoped anatase, brookite and α-PbO₂-type TiO₂ below rutile, though all three are measured to lie above it."}, {"for": ["n = 1 in 16 formula units, Ti₁₃Ga₂MoO₃₂", "n = 1 in 8 formula units, Ti₅Ga₂MoO₁₆"], "about": "DFT in VASP at 0 K, in small ordered cells, from structures that the learned potential PET-MAD proposed. Each functional has its own relaxations, but for HSE06, which is on the r²SCAN+rVV10 structures. Of the checks against measurements that bear on such cells, r²SCAN+rVV10 passed none and missed 1, as the members' records say. A doped cell is one arrangement in one shape of cell, either of which can decide the sign of a change. Every method here puts undoped anatase, brookite and α-PbO₂-type TiO₂ below rutile, though all three are measured to lie above it."}], "members": [{"member": "n = 0", "r²SCAN+rVV10": -4.3, "PBEsol": -62.8, "LDA": -34.6, "HSE06": -91.3}, {"member": "n = 1 in 16 formula units, Ti₁₃Ga₂MoO₃₂", "r²SCAN+rVV10": 34.0, "PBEsol": -24.3, "LDA": 6.9, "HSE06": -57.0}, {"member": "n = 1 in 8 formula units, Ti₅Ga₂MoO₁₆", "note": "As the cell repeats, its added Mo and Ga atoms form endless rows of sites under 4.7 Å apart.", "r²SCAN+rVV10": 42.1, "PBEsol": -15.8, "LDA": 13.2, "HSE06": -44.4}], "agreement": {"margin": 1.5, "all methods": {"on_each_member's_sign": {"agree": 1, "disagree": 2}, "on_each_pair's_order": {"agree": 3, "disagree": 0}}, "PBEsol against r²SCAN+rVV10": {"on_each_member's_sign": {"agree": 1, "disagree": 2}, "on_each_pair's_order": {"agree": 3, "disagree": 0}, "mean_difference": -58.2, "mean_absolute_difference_as_percent_of_the_mean_size": 217.3, "mean_absolute_difference_in_changes_between_members_as_percent_of_their_mean_size": 1.3}, "LDA against r²SCAN+rVV10": {"on_each_member's_sign": {"agree": 3, "disagree": 0}, "on_each_pair's_order": {"agree": 3, "disagree": 0}, "mean_difference": -28.8, "mean_absolute_difference_as_percent_of_the_mean_size": 107.3, "mean_absolute_difference_in_changes_between_members_as_percent_of_their_mean_size": 6.9}, "HSE06 against r²SCAN+rVV10": {"on_each_member's_sign": {"agree": 1, "disagree": 2}, "on_each_pair's_order": {"agree": 3, "disagree": 0}, "mean_difference": -88.2, "mean_absolute_difference_as_percent_of_the_mean_size": 329.0, "mean_absolute_difference_in_changes_between_members_as_percent_of_their_mean_size": 9.7}}}, {"quantity": "the α-PbO₂-type phase's energy over the rutile one's, in meV per formula unit", "methods_and_checks": [{"for": ["n = 0"], "about": "DFT in VASP at 0 K, in small ordered cells, from structures that the learned potential PET-MAD proposed. Each functional has its own relaxations, but for HSE06, which is on the r²SCAN+rVV10 structures. Of the checks against measurements that bear on such cells, r²SCAN+rVV10 passed none and missed 1, as the members' records say. Every method here puts undoped anatase, brookite and α-PbO₂-type TiO₂ below rutile, though all three are measured to lie above it."}, {"for": ["n = 1 in 16 formula units, Ti₁₃Ga₂MoO₃₂", "n = 1 in 8 formula units, Ti₅Ga₂MoO₁₆"], "about": "DFT in VASP at 0 K, in small ordered cells, from structures that the learned potential PET-MAD proposed. Each functional has its own relaxations, but for HSE06, which is on the r²SCAN+rVV10 structures. Of the checks against measurements that bear on such cells, r²SCAN+rVV10 passed none and missed 1, as the members' records say. A doped cell is one arrangement in one shape of cell, either of which can decide the sign of a change. Every method here puts undoped anatase, brookite and α-PbO₂-type TiO₂ below rutile, though all three are measured to lie above it."}], "members": [{"member": "n = 0", "r²SCAN+rVV10": -26.6, "PBEsol": -22.4, "LDA": -28.5, "HSE06": -6.2}, {"member": "n = 1 in 16 formula units, Ti₁₃Ga₂MoO₃₂", "r²SCAN+rVV10": -21.4, "PBEsol": -16.8, "LDA": -22.7, "HSE06": -4.4}, {"member": "n = 1 in 8 formula units, Ti₅Ga₂MoO₁₆", "note": "As the cell repeats, its added Mo and Ga atoms form endless rows of sites under 4.7 Å apart.", "r²SCAN+rVV10": -42.7, "PBEsol": -35.1, "LDA": -41.2, "HSE06": -22.6}], "agreement": {"margin": 1.5, "all methods": {"on_each_member's_sign": {"agree": 3, "disagree": 0}, "on_each_pair's_order": {"agree": 3, "disagree": 0}}, "PBEsol against r²SCAN+rVV10": {"on_each_member's_sign": {"agree": 3, "disagree": 0}, "on_each_pair's_order": {"agree": 3, "disagree": 0}, "mean_difference": 5.47, "mean_absolute_difference_as_percent_of_the_mean_size": 18.1, "mean_absolute_difference_in_changes_between_members_as_percent_of_their_mean_size": 16.0}, "LDA against r²SCAN+rVV10": {"on_each_member's_sign": {"agree": 3, "disagree": 0}, "on_each_pair's_order": {"agree": 3, "disagree": 0}, "mean_difference": -0.567, "mean_absolute_difference_as_percent_of_the_mean_size": 5.2, "mean_absolute_difference_in_changes_between_members_as_percent_of_their_mean_size": 16.0}, "HSE06 against r²SCAN+rVV10": {"on_each_member's_sign": {"agree": 3, "disagree": 0}, "on_each_pair's_order": {"agree": 3, "disagree": 0}, "mean_difference": 19.2, "mean_absolute_difference_as_percent_of_the_mean_size": 63.4, "mean_absolute_difference_in_changes_between_members_as_percent_of_their_mean_size": 16.0}}}]}